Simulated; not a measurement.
{"formula": "ScZrN", "space_group": "P-6m2", "property": "electron–phonon coupling and superconductivity", "method": {"name": "Harmonic phonons and their coupling to the electrons by linear response in r²SCAN, without spin–orbit coupling, and then the isotropic Eliashberg equations, with an assumed μ* of 0.13, the conventional value (arXiv:cond-mat/9604124), which we take at the phonons' root mean square energy", "program": "dft", "known_error": "In our tests on 39 superconductors it gave 0.3 to 5.5 times the measured transition temperature, and typically 1.3 times, on 20 its λ was typically 1.5 times the value inferred from experiment, and a few metals that hardly superconduct, or don't, got transitions of up to 12 K."}, "notes": ["The mesh of phonons stands for a supercell 16 Å wide. The electrons' smearing of 0.4 eV, with which the phonons were calculated, can hide a weak charge-density wave. For the sums over the Fermi surface, the phonons and their coupling were interpolated onto a much denser mesh.", "A transition temperature of zero means that none was found down to 0.1 K."], "caution": "Some of these results are doubtful; see the notes after them.", "structure": {"cell": {"a": 3.188, "c": 10.854}, "sites": [["Sc", "2g", 0, 0, 0.2371], ["Zr", "1c", "1/3", "2/3", 0], ["Zr", "1d", "1/3", "2/3", 0.5], ["N", "2i", "2/3", "1/3", 0.1308]], "relaxed_in": "r²SCAN", "starting_structure": "a calculated one from the Alexandria database"}, "values": {"electron_phonon_coupling_lambda": 0.32, "lambda_by_the_element_that_moves": {"Sc": 0.04, "Zr": 0.25, "N": 0.02}, "three_lowest_branches_share_of_lambda_percent": 76, "most_strongly_coupled_share_of_the_zone_that_gives_half_of_lambda_percent": 15, "superconducting_temperature_K": 0.0, "superconducting_temperature_at_other_mu_star_K": {"0.10": 0.1, "0.16": 0}, "superconducting_temperature_anisotropic_K": 3.0, "sommerfeld_coefficient_with_phonon_enhancement_mJ_per_K2_per_mol_of_formula_units": 2.8, "states_of_both_spins_at_fermi_level_per_eV_per_atom": 0.3, "plasma_energy_eV": 2.2, "root_mean_square_fermi_speed_1e6_m_per_s": 0.31, "coupling_weighted_logarithmic_mean_phonon_energy_meV": 12, "coupling_weighted_root_mean_square_phonon_energy_meV": 22, "lambda_times_mean_square_phonon_energy_meV2": 160, "phonon_energy_below_which_half_of_lambda_lies_meV": 11, "highest_phonon_energy_meV": 69}, "ground_state": {"method": "r²SCAN", "program": "dft", "energy_above_hull_meV_per_atom": 86, "magnetic_order": "none"}, "notes_on_the_results": {"notes": ["The anisotropic transition temperature is from equations that let the gap vary over the Fermi surface, and follow the density of states away from the Fermi level. Its large difference from the isotropic one may rest on the coupling between a few states, which the mesh may not resolve.", "With an eighth of the points on the mesh for the Fermi surface, λ comes out 4% lower. The full mesh's density of states is within 3% of the converged one. There were 2 runs, in which the phonons' mesh, the k-points and the Fermi surface's mesh stood for supercells of the following widths. At 13, 38 and 89 Å, the softest phonons depended much on their interpolation, and λ was 0.32. The run at 16, 32 and 96 Å gave this result.", "A run warned that the anisotropic equations gave gaps of both signs. An assumed μ* can then stand for too little repulsion, so their transition temperature may be too high."]}, "run_times": {"this_property": ["r²SCAN single point, 2 runs (6 atoms): 5 s (147 k-points) and 6 s (1,280 k-points) on 4 vCPUs.", "r²SCAN relaxation (6 atoms, 576 k-points, 3 steps): 8 s on 4 vCPUs (AMD EPYC 9R45).", "r²SCAN DFPT electron–phonon coupling with its ground state, Boltzmann resistivity and Eliashberg equations, 2 runs (6 atoms): 4.3 min (400 k-points, 50-point q-mesh, 10,800-point fine k- and q-mesh) and 19 min (864 k-points, 32-point q-mesh, 10,976-point fine k- and q-mesh) on 60 vCPUs (Intel Xeon).", "Together these used 23 vCPU-hours."]}}